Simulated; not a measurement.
{"formula": "HgGa2Br8", "space_group": "C2/m", "property": "Bader charges", "method": {"name": "r²SCAN+rVV10, with Bader's analysis of the density", "program": "our DFT code", "known_error": "In our tests on over 100 crystals, our DFT code's and VASP's mean charges of an element differed by 0.01 e in the median, and by about 0.3 e at most, in perchlorates, where our DFT code's match a calculation with all the electrons."}, "notes": ["Sites are numbered by element in the order of the structure's list, and are given only where an element's atoms differ by 0.05 e or more.", "A Bader charge is not an oxidation state: in a salt it's usually smaller, and in an alloy it also counts how the atoms share the space.", "Our own script averages the atoms' charges, and gives any maximum of the density on a bond between two like atoms of a non-metal or metalloid to those atoms.", "The values leave out spin–orbit coupling.", "The remaining notes are on the crystal's structure and ground state.", "The gap of a halide in r²SCAN+rVV10 is typically 25 to 35% too narrow, by our tests."], "caution": "The crystal's structure or ground state is in some doubt; see the notes after the results.", "values": {"mean_charges_e": {"Hg": 0.78, "Ga": 1.4, "Br": -0.45}, "charges_of_unlike_sites_e": {"Br1": -0.46, "Br2": -0.49, "Br3": -0.42}, "mean_basin_volumes_Å3": {"Hg": 21.3, "Ga": 12.6, "Br": 37.4}}, "structure": {"cell": {"a": 13.655, "b": 7.965, "c": 6.429, "beta": 93.17}, "sites": [["Hg", "2a", 0, 0, 0], ["Ga", "4i", 0.181, 0, 0.6232], ["Br", "4i", 0.1808, 0, 0.259], ["Br", "4i", 0.3408, 0, 0.751], ["Br", "8j", 0.0898, 0.2312, 0.7458]], "relaxed_in": "r²SCAN+rVV10", "starting_structure": "a calculated one from the Alexandria database"}, "ground_state": {"method": "r²SCAN+rVV10", "program": "our DFT code", "energy_above_hull_meV_per_atom": 8, "magnetic_order": "none"}, "notes_on_the_results": {"notes": ["The remaining notes are on the crystal's structure and ground state.", "The crystal's relaxation moved far from the starting structure.", "The crystal lies 8 meV per atom above another structure of this formula, one from Alexandria in space group C2/c."]}, "run_times": {"this_property": ["Our DFT code, r²SCAN+rVV10 single point with Bader charges (11 atoms, 120 k-points): 17 s on 16 vCPUs (Intel Xeon)."]}}